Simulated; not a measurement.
{"formula": "C32H22CuN8O4S4", "space_group": "P1", "property": "Bader charges", "method": {"name": "r²SCAN+rVV10, with Bader's analysis of the density", "program": "our DFT code", "known_error": "In our tests on over 100 crystals, our DFT code's and VASP's mean charges of an element differed by 0.01 e in the median, and by about 0.3 e at most, in perchlorates, where our DFT code's match a calculation with all the electrons."}, "notes": ["Sites are numbered by element in the order of the structure's list, and are given only where an element's atoms differ by 0.05 e or more.", "A Bader charge is not an oxidation state: in a salt it's usually smaller, and in an alloy it also counts how the atoms share the space.", "Our own script averages the atoms' charges, and gives any maximum of the density on a bond between two like atoms of a non-metal or metalloid to those atoms.", "The remaining notes are on the crystal's structure and ground state.", "Without a U, the gap in r²SCAN+rVV10 of a compound with moments on an open d shell can be several times too narrow.", "r²SCAN+rVV10 can choose the wrong magnetic order, or give one to a crystal that really has none."], "caution": "The crystal's structure or ground state is in some doubt; see the notes after the results.", "structure": {"cell": {"a": 6.695, "b": 10.437, "c": 11.798, "alpha": 74.71, "beta": 87.37, "gamma": 77.87}, "sites": [["Cu", "1a", 0.0033, -0.0003, 0.0001], ["C", "1a", 0.1065, 0.752, 0.2189], ["C", "1a", 0.1109, 0.691, 0.1279], ["C", "1a", 0.1426, 0.6697, 0.3344], ["C", "1a", 0.1557, 0.5483, 0.151], ["C", "1a", 0.207, 0.672, 0.6943], ["C", "1a", 0.2773, 0.1398, 0.3934], ["C", "1a", 0.296, 0.4322, 0.6957], ["C", "1a", 0.298, 0.2454, 0.4402], ["C", "1a", 0.3264, 0.4931, 0.8714], ["C", "1a", 0.3629, 0.297, 0.7518], ["C", "1a", 0.3904, 0.3591, 0.931], ["C", "1a", 0.3809, 0.7441, 0.6559], ["C", "1a", 0.401, 0.8512, 0.7014], ["C", "1a", 0.4111, 0.2592, 0.8708], ["C", "1a", 0.4153, 0.1047, 0.3097], ["C", "1a", 0.4575, 0.3107, 0.4046], ["C", "1a", 0.5201, 0.7051, 0.5733], ["C", "1a", 0.5534, 0.9234, 0.6612], ["C", "1a", 0.5721, 0.1735, 0.2762], ["C", "1a", 0.5906, 0.7596, 0.1072], ["C", "1a", 0.6099, 0.6612, 0.0455], ["C", "1a", 0.6222, 0.7275, 0.2276], ["C", "1a", 0.6769, 0.7732, 0.535], ["C", "1a", 0.6631, 0.5264, 0.1074], ["C", "1a", 0.6756, 0.5917, 0.2884], ["C", "1a", 0.6873, 0.8836, 0.5779], ["C", "1a", 0.6969, 0.4908, 0.2286], ["C", "1a", 0.7659, 0.3439, 0.293], ["C", "1a", 0.8449, 0.4497, 0.8406], ["C", "1a", 0.8377, 0.3209, 0.663], ["C", "1a", 0.8899, 0.3068, 0.8676], ["C", "1a", 0.8854, 0.2428, 0.7791], ["O", "1a", 0.4987, 0.9279, 0.9368], ["O", "1a", 0.5464, 0.9885, 0.0936], ["O", "1a", 0.8121, 0.0806, 0.5357], ["O", "1a", 0.9973, 0.9048, 0.4897], ["N", "1a", 0.1715, 0.6003, 0.4293], ["N", "1a", 0.1946, 0.4308, 0.1689], ["N", "1a", 0.2802, 0.5271, 0.7557], ["N", "1a", 0.5417, 0.9015, 0.0415], ["N", "1a", 0.5916, 0.2734, 0.3248], ["N", "1a", 0.7975, 0.3844, 0.567], ["N", "1a", 0.8069, 0.5677, 0.8177], ["N", "1a", 0.8431, 0.9615, 0.5317], ["H", "1a", 0.1059, 0.7175, 0.7544], ["H", "1a", 0.1184, 0.6743, 0.6184], ["H", "1a", 0.1552, 0.0851, 0.4216], ["H", "1a", 0.1897, 0.2784, 0.5029], ["H", "1a", 0.2505, 0.4701, 0.604], ["H", "1a", 0.3043, 0.5767, 0.9122], ["H", "1a", 0.2972, 0.8794, 0.7681], ["H", "1a", 0.3746, 0.2219, 0.7025], ["H", "1a", 0.4006, 0.026, 0.2685], ["H", "1a", 0.4188, 0.3335, 0.0246], ["H", "1a", 0.4622, 0.1535, 0.9163], ["H", "1a", 0.4848, 0.3926, 0.4379], ["H", "1a", 0.5059, 0.6209, 0.5389], ["H", "1a", 0.5734, 1.0062, 0.6959], ["H", "1a", 0.592, 0.691, 0.951], ["H", "1a", 0.6087, 0.8077, 0.2715], ["H", "1a", 0.6845, 0.1509, 0.2114], ["H", "1a", 0.687, 0.4476, 0.0611], ["H", "1a", 0.7078, 0.563, 0.382], ["H", "1a", 0.7886, 0.7438, 0.4723], ["H", "1a", 0.8428, 0.3339, 0.3752], ["H", "1a", 0.8681, 0.29, 0.2384], ["S", "1a", 0.0597, 0.9259, 0.1972], ["S", "1a", 0.0653, 0.7837, 0.984], ["S", "1a", 0.9501, 0.217, 0.0112], ["S", "1a", 0.9322, 0.0689, 0.805]], "relaxed_in": "r²SCAN+rVV10", "starting_structure": "a measured one from the Crystallography Open Database"}, "values": {"mean_charges_e": {"Cu": 0.69, "C": 0.2, "O": -0.5, "N": -0.89, "H": 0.12, "S": -0.15}, "charges_of_unlike_sites_e": {"C1": -0.03, "C2": -0.05, "C3": 0.92, "C4": 0.91, "C5": 0.3, "C6": -0.01, "C7": 0.44, "C8": 0.03, "C9": 0.45, "C10": 0.02, "C11": 0.04, "C12": 0.0, "C13": 0.0, "C14": 0.0, "C15": 0.04, "C16": 0.48, "C17": 0.0, "C18": 0.02, "C19": 0.46, "C20": 0.24, "C21": 0.02, "C22": 0.01, "C23": 0.01, "C24": -0.01, "C25": -0.02, "C26": 0.22, "C27": -0.01, "C28": 0.29, "C29": 0.9, "C30": 0.91, "C31": -0.05, "C32": -0.05, "N1": -1.32, "N2": -1.29, "N3": -1.33, "N4": 0.35, "N5": -1.31, "N6": -1.31, "N7": -1.27, "N8": 0.34, "H1": 0.1, "H2": 0.11, "H3": 0.15, "H4": 0.1, "H5": 0.18, "H6": 0.14, "H7": 0.1, "H8": 0.09, "H9": 0.14, "H10": 0.12, "H11": 0.16, "H12": 0.14, "H13": 0.08, "H14": 0.11, "H15": 0.14, "H16": 0.1, "H17": 0.15, "H18": 0.07, "H19": 0.09, "H20": 0.1, "H21": 0.11, "H22": 0.09}, "mean_basin_volumes_Å3": {"Cu": 13.8, "C": 10.1, "O": 16.1, "N": 15.5, "H": 5.9, "S": 28.5}}, "ground_state": {"method": "r²SCAN+rVV10", "program": "our DFT code", "energy_above_hull_meV_per_atom": 365, "magnetic_order": "ferromagnetic", "kind_of_order_is_decided_in_this_method": false}, "notes_on_the_results": {"notes": ["The remaining notes are on the crystal's structure and ground state.", "Its volume ends 6% smaller than in the measured structure from which it began. The calculation leaves out thermal and zero-point expansion.", "The magnetic order is undecided, since the lowest states are too close to rank with confidence.", "The gap depends on the order: in r²SCAN+rVV10 and on the same k-points, another state, with opposed spins and no net moment, has a gap that is 0.08 eV wider."]}, "run_times": {"this_property": ["Our DFT code, r²SCAN+rVV10 single point with Bader charges (71 atoms, 72 k-points, spin-polarised): 5.3 min on 16 vCPUs (AMD EPYC)."]}}